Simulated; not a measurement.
{"formula": "HoCuSb2", "space_group": "P4/nmm", "property": "vacancy", "of": {"defect": "Ho vacancy", "charge": 0}, "method": {"name": "r²SCAN supercell, relaxed in a fixed cell", "program": "our DFT code", "known_error": "In 25 pure metals the vacancy's energy was 0.3 eV from the measured one on average and up to 1.1 eV off; no alloy or metallic compound was checked, and of magnetic compounds only two oxides, whose O vacancies were 0.3 and 0.9 eV too high."}, "notes": ["It is in a supercell of 48 atoms that repeats every 9.5 Å.", "The 4f electrons of Ho are held in the core, so their moments are left out, and their number can't change beside a vacancy.", "In the compound the chemical potential of Ho is at most its element's, and wherever it is lower, the vacancy costs less by as much.", "The values leave out spin–orbit coupling.", "The remaining notes are on the crystal's structure and ground state.", "Ho is calculated as trivalent, with its 4f electrons held in the core, so their moment and levels are left out. Its PAW file is pslibrary's, regenerated with an added f projector that was set by agreement with VASP.", "The ground state's values with spin–orbit coupling are our DFT code's without it, plus the changes that VASP finds in r²SCAN, since our DFT code can't add it with our PAW files that hold 4f electrons in the core."], "caution": "Some of these results are doubtful; see the notes after them.", "values": {"formation_energy_with_its_atom_put_in_its_element_eV": 3.74, "the_same_with_no_atom_moved_eV": 3.83, "element_as": "hcp Ho (space group P6_3/mmc; taken without spin, though weak 5d moments would lower that metal by about 20 meV per atom in r²SCAN with 4f frozen)", "change_of_net_moment_without_4f_moments_muB": 0.0}, "structure": {"origin_choice": 2, "cell": {"a": 4.243, "c": 9.991}, "sites": [["Ho", "2c", 0.25, 0.25, 0.2518], ["Cu", "2a", 0.75, 0.25, 0], ["Sb", "2b", 0.75, 0.25, 0.5], ["Sb", "2c", 0.25, 0.25, 0.8404]], "relaxed_in": "r²SCAN", "starting_structure": "a calculated one from the Materials Project"}, "ground_state": {"method": "r²SCAN", "program": "our DFT code", "energy_above_hull_meV_per_atom": 3, "magnetic_order_without_4f_moments": "none"}, "notes_on_the_results": {"notes": ["The energy with no atom moved is rough, since it adds the gain by relaxing as found on the relaxation's coarser k-points.", "Relaxing moves the nearest atoms: 8 Sb by 0.05 Å inwards on average; 4 Cu by 0.01 Å inwards on average.", "The final run's finer k-points raised the vacancy's energy by 0.09 eV, which is included. A learned potential (PET-OMat) gave DFT its first guess, and found no other low minimum by pushing the atoms around this vacancy."]}, "run_times": {"this_property": ["The learned potential PET-OMat, relaxations of a supercell with a vacancy (47 atoms, 1 defect position): 26 s on 16 vCPUs (Intel Xeon).", "Our DFT code, r²SCAN relaxation in a fixed cell, 2 runs (18 k-points): 68 s (48 atoms, 4 steps) and 93 s (47 atoms, 5 steps) on 16 vCPUs (AMD EPYC).", "Our DFT code, r²SCAN single point, 4 runs (47 atoms): from 32 s (18 k-points) to 5.7 min (150 k-points) on 16 vCPUs (AMD EPYC), summing to 8.9 min.", "Our DFT code, r²SCAN single point, 2 runs (8 atoms): 18 s (108 k-points) and 94 s (900 k-points) on 4 vCPUs (AMD EPYC).", "Together these used 3.3 vCPU-hours.", "Its runs, timed or not, include those on the perfect crystal, but not any shared ones behind its element's energy."]}}